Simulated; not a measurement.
{"formula": "C15H16INO", "space_group": "P-1", "property": "spin–orbit splittings at the band edges", "method": {"name": "r²SCAN with spin–orbit coupling", "program": "dft", "known_error": "In our tests on 11 semiconductors with no atom heavier than tellurium, r²SCAN's split-off energies were typically 5% under the measured ones (in Carrier and Wei, arXiv:cond-mat/0403409), while its gaps are usually too narrow, and its spin splittings have had only one test against measurement (Sakano et al., arXiv:1205.3005)."}, "notes": ["The bands, and so the gap, were made self-consistent with spin–orbit coupling, with no atom moved.", "The crystal has an inversion, which with time reversal keeps every level twofold, so no band's spins are split.", "Coordinates of k are in the reciprocal axes of the conventional cell.", "The remaining notes are on the crystal's structure and ground state.", "With spin–orbit coupling a gap in r²SCAN+rVV10 is usually too narrow, so it needn't be nearer the real one than the gap without."], "caution": "The crystal's structure or ground state is in some doubt; see the notes after the results.", "structure": {"cell": {"a": 7.239, "b": 8.272, "c": 11.809, "alpha": 89.82, "beta": 92.27, "gamma": 103.95}, "sites": [["C", "2i", -0.0126, 0.2373, 0.2226], ["C", "2i", 0.154, 0.6359, 0.6197], ["C", "2i", 0.1647, 0.7598, 0.7031], ["C", "2i", 0.1581, 0.3501, 0.223], ["C", "2i", 0.2094, 0.1229, 0.4914], ["C", "2i", 0.3043, 0.6393, 0.5513], ["C", "2i", 0.2975, 0.2142, 0.0696], ["C", "2i", 0.3338, 0.8857, 0.7136], ["C", "2i", 0.3116, 0.337, 0.1533], ["C", "2i", 0.3627, 0.5595, 0.8901], ["C", "2i", 0.3732, 0.6803, 0.9711], ["C", "2i", 0.4526, 0.2056, 0.0081], ["C", "2i", 0.4731, 0.7652, 0.5647], ["C", "2i", 0.4878, 0.8895, 0.6468], ["C", "2i", 0.4918, 0.414, 0.7481], ["H", "2i", 0.0399, 0.8687, 0.8349], ["H", "2i", 0.0284, 0.5339, 0.6101], ["H", "2i", 0.1195, 0.1533, 0.5559], ["H", "2i", 0.1455, 0.1286, 0.4066], ["H", "2i", 0.1828, 0.4553, 0.2804], ["H", "2i", 0.1625, 0.1261, 0.0537], ["H", "2i", 0.2329, 0.4653, 0.8695], ["H", "2i", 0.2309, -0.0019, 0.5058], ["H", "2i", 0.2486, 0.6843, 0.0181], ["H", "2i", 0.2975, 0.542, 0.489], ["H", "2i", 0.3433, 0.9838, 0.776], ["H", "2i", 0.3461, 0.339, 0.7506], ["H", "2i", 0.3832, 0.0128, 0.3401], ["H", "2i", 0.4067, 0.6615, 0.2312], ["H", "2i", 0.4392, 0.1105, 0.9433], ["H", "2i", 0.4843, 0.5356, 0.3366], ["O", "2i", 0.3865, 0.2456, 0.5042], ["N", "2i", 0.4845, 0.4493, 0.1694], ["I", "2i", 0.064, 0.8004, 0.2072]], "relaxed_in": "r²SCAN+rVV10", "starting_structure": "a measured one from the Crystallography Open Database"}, "values": {"r²SCAN_gap_without_the_coupling_eV": 1.84, "r²SCAN_gap_with_the_coupling_eV": 1.66, "valence_top_at": "zone-boundary point k = (0.5, 0, 0)", "conduction_bottom_at": "Γ", "valence_spin_splitting_meV": 0, "valence_spin_splitting_coefficient_α_eV_Å": 0, "conduction_spin_splitting_meV": 0, "conduction_spin_splitting_coefficient_α_eV_Å": 0}, "ground_state": {"method": "r²SCAN+rVV10", "program": "dft", "energy_above_hull_meV_per_atom": 191, "magnetic_order": "none"}, "notes_on_the_results": {"notes": ["Without the coupling, neither edge is a threefold level that lies clear of the other bands, so no split-off energy is given.", "The remaining notes are on the crystal's structure and ground state.", "Its volume ends 7% smaller than in the measured structure from which it began. The calculation leaves out thermal and zero-point expansion.", "In our tests on crystals of molecules, so narrow a gap in r²SCAN+rVV10 was typically 25 to 40% narrower than HSE06's, which may itself be too narrow."]}, "run_times": {"this_property": ["r²SCAN single point, 2 runs (68 atoms): 11 s (18 k-points) and 29 s (60 k-points) on 16 vCPUs (Intel Xeon).", "r²SCAN single point with band energies, 2 runs (68 atoms, 18 k-points): 21 s (bands at 36 k-points) and 28 s (bands at 65 k-points) on 16 vCPUs (Intel Xeon).", "r²SCAN+SOC single point with band energies (68 atoms, 18 k-points, with a search for the band edges over many further k-points): 28 s on 16 vCPUs (Intel Xeon).", "Together these used 31 vCPU-minutes."]}}